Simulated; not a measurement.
{"formula": "Nb2MoSn", "space_group": "P4_2/mmc", "property": "electric field gradients and quadrupole couplings", "method": {"name": "r²SCAN", "program": "dft", "known_error": "In our tests on 74 crystals, 83 quadrupole couplings of various elements lay typically 10% from the measured ones, and within 25% four times in five, though small ones can be far off."}, "notes": ["The gradients are for atoms at rest. Vzz is the tensor's principal value of largest size. A coupling is the size of eQVzz/h, for the isotope's tabulated quadrupole moment Q (Stone, IAEA, INDC(NDS)-0833, 2021).", "Spin–orbit coupling is left out, which can move the gradients at and beside Sn. In our tests it moved some heavy elements' by next to nothing, and Bi's in Bi₂Se₃ by over half."], "caution": "Some of these results are doubtful; see the notes after them.", "values": {"sites": {"Nb": {"Vzz_1e21_V_per_m2": 6.17, "asymmetry": 0.17, "Vzz_axis": "at right angles to c (towards a neighbouring Nb)", "isotope": "93Nb", "quadrupole_coupling_size_MHz": 47.7, "highest_NQR_line_MHz": 7.94}, "Mo": {"Vzz_1e21_V_per_m2": 1.58, "asymmetry": 0.0, "isotope": "95Mo", "quadrupole_coupling_size_MHz": 0.841, "highest_NQR_line_MHz": 0.252}, "Sn": {"Vzz_1e21_V_per_m2": -3.09, "asymmetry": 0.51}}}, "structure": {"cell": {"a": 5.218, "c": 5.24}, "sites": [["Nb", "4j", 0.2504, 0, 0], ["Mo", "2f", 0.5, 0.5, 0.25], ["Sn", "2c", 0, 0.5, 0]], "relaxed_in": "r²SCAN", "starting_structure": "a guess, made by putting other elements into another crystal's structure, and relaxing or resizing it with learned potentials"}, "ground_state": {"method": "r²SCAN", "program": "dft", "energy_above_hull_meV_per_atom": 0, "magnetic_order": "none"}, "notes_on_the_results": {"notes": ["By Löwdin's projections, Nb's d orbitals hold 4.40 electrons, and dxy + dx²−y² − (dxz + dyz)/2 − dz² is −0.06, with z along the axis of Vzz. These counts move charge from anions to cations, so they compare only between sites with like neighbours, and to about 0.03 electron. A positive imbalance makes Vzz more positive, but uneven p orbitals, which aren't counted, often outweigh it.", "At Mo and Sn, a coarser mesh of k-points may change the gradient by up to a quarter, or by 0.04 × 10²¹ V/m² where it is small."]}, "run_times": {"this_property": ["r²SCAN single point with electric field gradients (8 atoms, 2,662 k-points): 12 s on 16 vCPUs (AMD EPYC).", "r²SCAN single point with electric field gradients (8 atoms, 1,296 k-points): 26 s on 4 vCPUs (AMD EPYC).", "r²SCAN single point (8 atoms, 588 k-points): 15 s on 4 vCPUs (AMD EPYC).", "Together these used 5.9 vCPU-minutes."]}}